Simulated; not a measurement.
{"formula": "Sr2NBr", "space_group": "R-3m", "property": "spin–orbit splittings at the band edges", "method": {"name": "r²SCAN with spin–orbit coupling", "program": "dft", "known_error": "In our tests on 11 semiconductors with no atom heavier than tellurium, r²SCAN's split-off energies were typically 5% under the measured ones (in Carrier and Wei, arXiv:cond-mat/0403409), while its gaps are usually too narrow, and its spin splittings have had only one test against measurement (Sakano et al., arXiv:1205.3005)."}, "notes": ["The bands, and so the gap, were made self-consistent with spin–orbit coupling, with no atom moved.", "The crystal has an inversion, which with time reversal keeps every level twofold, so no band's spins are split.", "Coordinates of k are in the reciprocal axes of the conventional cell.", "The remaining notes are on the crystal's structure and ground state.", "The gap in r²SCAN is typically 20 to 30% too narrow, by our tests."], "values": {"r²SCAN_gap_without_the_coupling_eV": 2.28, "r²SCAN_gap_with_the_coupling_eV": 2.26, "valence_top_at": "zone-boundary point k = (0, 0.5, 1)", "conduction_bottom_at": "zone-boundary point k = (0, 0.5, 1)", "valence_spin_splitting_meV": 0, "valence_spin_splitting_coefficient_α_eV_Å": 0, "conduction_spin_splitting_meV": 0, "conduction_spin_splitting_coefficient_α_eV_Å": 0}, "structure": {"cell": {"a": 3.932, "c": 21.985}, "sites": [["Sr", "6c", 0, 0, 0.2728], ["N", "3a", 0, 0, 0], ["Br", "3b", 0, 0, 0.5]], "relaxed_in": "r²SCAN", "starting_structure": "a measured one from the Crystallography Open Database"}, "ground_state": {"method": "r²SCAN", "program": "dft", "energy_above_hull_meV_per_atom": 0, "magnetic_order": "none"}, "notes_on_the_results": {"notes": ["Without the coupling, neither edge is a threefold level that lies clear of the other bands, so no split-off energy is given."]}, "run_times": {"this_property": ["r²SCAN+SOC single point with band energies (4 atoms, 108 k-points, with a search for the band edges over many further k-points): 4 s on 16 vCPUs (AMD EPYC)."]}}